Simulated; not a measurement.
{"what": "Modifying a surface, as before an etch: H replaced by F, on Si(100)-(2×1), with one H on each dimer atom", "coverage": "2 exchanges in the cell, which is 1.7 per nm², or 1/4 for each (1×1) cell of the unreconstructed face", "series": "The coverage changes, through 1, 2, 4, 6 and 8 in the cell.", "method": "Plane-wave PAW DFT in our DFT code, with a smooth cutoff centred on 570 eV, a Γ-centred 3×3 mesh, a dipole correction, and Gaussian smearing of 0.02 eV, extrapolated to zero. Slabs and gases were relaxed in r²SCAN+rVV10. RPBE, rev-vdW-DF2 and HSE06 are single points on the r²SCAN+rVV10 structures and lattice, and of those only rev-vdW-DF2 has dispersion. The cell keeps the untreated lattice, so a modified layer can be strained. Energies have no zero-point, thermal or spin–orbit terms, and none is a barrier. Each slab's energy had a search for lower electronic states, spin-polarised ones included (a lighter one in HSE06). Each gas is the lowest of a few shapes, in each functional's own lowest spin, which needn't be the measured ground state.", "starting_surface": "H₂₄Si₅₆, over 118.2 Å². The slab was cut from the bulk crystal, with 7 atomic layers and an H-capped back. The lowest 2 layers and their H are held. This is the flat monohydride, whereas a wafer that was last cleaned in HF is rougher and richer in H.", "search": "Basin hopping with short anneals, on the learned potentials PET-MAD-XS and PET-MAD-S (1.6), which have no spin, tried 5,380 structures, with the added atoms on the surface, in its bonds and beneath it. The lowest structures on like materials and with other added elements were also tried here, first on a learned potential. The surface's own atoms could move, but none was added or lost beyond the exchange, which fixes only the net composition. A structure didn't count if a molecule had come off (but for a hydride that hydrogen bonds hold), if two like added atoms had bonded, if one lay among the held atoms, or if it stood over 6 Å above the starting top. DFT calculated 5 of them and relaxed 4, with PET-MAD-S choosing the optimiser's steps. The lowest in this cell needn't be the real surface's form, nor one that it can reach.", "known_errors": "This kind's check against measurements passed for structures, and missed for energies and levels. In r²SCAN+rVV10, 25 bond lengths of adatoms on metals, Si and Ge were off by a mean 1.3% (0.03 Å), and the commonest site was right in all 30 layers, though for I on Ni(100) the lowest structure was a rebuilt one, and not the measured overlayer. It overbound H, O, Cl and I on metals by a mean 12% of the bond to the free atom (0.41 eV in 14 cases, against a mark of 8%), and by 28% in the four with a halogen. On those 14, rev-vdW-DF2 erred by 12% and RPBE by 5%. They take the lowest calculated coverage, which can be below the measured one. In r²SCAN+rVV10, eight changes of a work function, ionisation energy or electron affinity were off by a mean 38% (0.51 eV, against a mark of 25%), and 11 of 12 measured signs were right. The largest error was 87% (2.6 eV), for O on diamond, where the search found a rebuilt layer that the real surface needn't have. No binding energy was checked on a semiconductor. Against nine measured enthalpies of reactions among main-group gases, the bare electronic energies were off by a mean 2% (0.16 eV) in r²SCAN+rVV10, 8% in RPBE, 5% in rev-vdW-DF2 and 2% in HSE06. Against four of tungsten's fluorides, which also lack spin–orbit coupling, r²SCAN+rVV10 overbound by a mean 7% (0.9 eV). Removal energies haven't been checked against measurements, and aren't etch rates. They can jump by several eV between coverages, with how well the hole heals. Of about 1,600 whose remaining atoms another calculation also reached, a fifth were over 10% lower with the rest in its lowest known form. RPBE's removal energies can be far below the others'. In one test each on Si, TiN and HfO₂, relaxing the slabs in RPBE at its own volume raised them by 1, 5 and 19% (up to 0.65 eV), which closed under a fifth of that difference. A second search, twice as hard and from another seed, ended over 0.05 eV a cell above or below the first in 3 of 78 plain overlayers, and in 33 of 76 rebuilt layers. Those 33 differed by a median 3% of the mean reaction energy (0.04 eV), and four by over 10%. On the same structures and one k-point, VASP differed from our DFT code by a mean 0.7% in both 173 reaction energies (0.01 eV) and 100 removal energies (0.03 eV).", "lowest_structure_in_r²SCAN+rVV10": "The added atoms lie on the surface, and break none of its back bonds.", "reaction_energies_eV (negative is downhill)": [{"reaction": "H(surface) + HF(g) → F(surface) + H₂(g)", "mean_from_the_starting_surface": {"r²SCAN+rVV10": -1.02, "RPBE": -0.85, "rev-vdW-DF2": -0.98, "HSE06": -0.83}, "methods_on_its_sign": "they agree", "mean_from_1_to_2_in_the_cell": {"r²SCAN+rVV10": -1.02, "RPBE": -0.85, "rev-vdW-DF2": -0.98, "HSE06": -0.83}}, {"reaction": "H(surface) + 1/2 F₂(g) → F(surface) + 1/2 H₂(g)", "mean_from_the_starting_surface": {"r²SCAN+rVV10": -3.83, "RPBE": -3.55, "rev-vdW-DF2": -3.69, "HSE06": -3.74}, "methods_on_its_sign": "they agree"}], "taking_off_an_atom": {"about": "The energy to take one atom of the surface into the gas, alone or with ligands from within 5 Å. PET-MAD-S ranked up to 12 unlike atoms that have enough within that reach, mostly with only their own and the nearest others, and DFT relaxed what the easiest of those left behind. That had no further search, so each value is an upper bound on its reaction's energy in this cell. A lone atom was taken from a modified site. Bonds and moves are net changes, since a like atom can drop into the hole. Only these products were tried.", "from_this_surface": [{"leaves_as": "SiF(g)", "its_unpaired_electrons_in_r²SCAN+rVV10": 1, "energy_eV": {"r²SCAN+rVV10": 6.06, "RPBE": 5.15, "rev-vdW-DF2": 5.56, "HSE06": 5.99}, "methods_on_the_sign": "they agree", "bonds_cut": {"Si–Si": 3, "Si–H": 1, "Si–F": 1}, "net_bonds_gained_by_the_rest": {"Si–H": 1}, "its_ligands": "It had none of its 1 ligand, and took 1 from other atoms.", "atoms_tried": 6, "largest_move_of_the_rest_Å": 2.45}, {"leaves_as": "SiF₂(g)", "its_unpaired_electrons_in_r²SCAN+rVV10": 0, "energy_eV": {"r²SCAN+rVV10": 5.44, "RPBE": 4.5, "rev-vdW-DF2": 4.93, "HSE06": 5.38}, "methods_on_the_sign": "they agree", "bonds_cut": {"Si–F": 2, "Si–Si": 3, "Si–H": 1}, "net_bonds_gained_by_the_rest": {"Si–H": 1}, "its_ligands": "It had none of its 2 ligands, and took 2 from other atoms.", "atoms_tried": 2, "largest_move_of_the_rest_Å": 2.61, "with_the_rest_in_its_lowest_known_form": {"about": "Another calculation reached a lower structure of the remaining atoms, by taking SiCl₂ off the surface with H replaced by Cl (2 in the cell). Getting there from this one may take several hops, which weren't calculated.", "energy_eV": {"r²SCAN+rVV10": 5.14, "RPBE": 3.99, "rev-vdW-DF2": 4.39, "HSE06": 4.93}}}], "from_the_starting_surface": [{"leaves_as": "SiH(g)", "its_unpaired_electrons_in_r²SCAN+rVV10": 1, "energy_eV": {"r²SCAN+rVV10": 6.92, "RPBE": 6.04, "rev-vdW-DF2": 6.48, "HSE06": 6.86}, "methods_on_the_sign": "they agree", "bonds_cut": {"Si–Si": 3}, "its_ligands": "It had 1 of its 1 ligand already.", "atoms_tried": 3, "largest_move_of_the_rest_Å": 1.04, "with_the_rest_in_its_lowest_known_form": {"about": "Another calculation reached a lower structure of the remaining atoms, by taking SiI off the surface with H replaced by I (1 in the cell). Getting there from this one may take several hops, which weren't calculated.", "energy_eV": {"r²SCAN+rVV10": 6.76, "RPBE": 5.9, "rev-vdW-DF2": 6.31, "HSE06": 6.73}}}]}, "the_modified_layer": {"about": "All in r²SCAN+rVV10, as means over each group. For the surface's own atoms, two numbers are the values before and after the modification. Bonds are judged by distance. A back bond joins two of the starting surface's atoms, other than H and terminal groups, and counts as broken once it's 25% longer or another atom has gone into it. ICOHP (more negative for a stronger covalent bond, and not a bond energy) and the bond order ICOBI come from our DFT code's own, still provisional projection, and compare only between bonds of the same elements. Bader's charges are left out where their basins are in doubt. Löwdin's depend on the projection, and show only trends.", "added_atoms": [{"atoms": "2 F, bonded to 1 Si", "height_over_those_Å": 1.51, "Bader_charge_e": -0.88, "Löwdin_charge_e": -0.47, "F–Si": {"length_Å": 1.612, "ICOHP_eV": -7.96, "ICOBI": 0.65}}], "lowest_and_highest_added_atom_over_the_starting_top_Å": [0.08, 0.08], "mean_distance_to_the_nearest_like_added_atom_Å": {"F": 7.69}, "the_surface's_atoms": [{"atoms": "2 Si, bonded to 1 F of the added atoms", "rise_Å": -0.03, "Bader_charge_e": [0.68, 0.81], "change_of_Löwdin_charge_e": 0.55, "back_bonds_an_atom": {"before": 3.0, "kept": 3.0}, "kept_back_bonds": {"to": "Si", "length_Å": [2.373, 2.375], "ICOHP_eV": [-5.35, -5.48], "ICOBI": [0.934, 0.896]}}], "broken_back_bonds_in_the_cell": 0}, "levels_eV": {"about": "The edges are the highest filled and lowest empty levels on the mesh, from the vacuum over the top face. The whole slab's are often states of its untreated back, so the upper half's take only levels with a third or more of their weight above about the starting slab's middle, and can jump by 1 eV or more as a level crosses that share. They are a thin slab's, which may be surface states, and aren't the bulk's ionisation energy or electron affinity.", "edges": {"r²SCAN+rVV10": {"before": {"whole_slab": [-5.22, -3.77], "upper_half": [-5.22, -3.77]}, "after": {"whole_slab": [-5.58, -4.19], "upper_half": [-5.58, -4.19]}}, "HSE06": {"before": {"whole_slab": [-5.46, -3.59], "upper_half": [-5.46, -3.59]}, "after": {"whole_slab": [-5.85, -4.03], "upper_half": [-5.85, -4.03]}}}, "rise_of_the_vacuum_level_over_the_held_atoms'_potential": {"r²SCAN+rVV10": 0.39, "RPBE": 0.36, "rev-vdW-DF2": 0.37, "HSE06": 0.41}}, "other_structures": {"others_that_r²SCAN+rVV10_relaxed_to_within_0.01_to_0.2_eV_a_cell": 1}, "structure": {"about": "Relaxed in r²SCAN+rVV10, in Cartesian Å, and without its 52 deepest atoms.", "cell": [[10.872, 0.0, 0.0], [0.0, 10.872, 0.0], [0.0, 0.0, 30.0]], "added": ["F 5.33 2.83 12.42", "F 10.76 8.26 12.42"], "others": ["H 8.29 10.74 12.35", "H 2.85 5.30 12.35", "H 5.56 8.03 12.34", "H 0.12 2.60 12.34", "H 2.59 0.13 12.34", "H 8.02 5.57 12.34", "Si 2.20 0.51 10.95", "Si 7.64 5.95 10.95", "Si 5.94 7.65 10.95", "Si 0.50 2.22 10.95", "Si 8.65 10.38 10.94", "Si 3.21 4.94 10.94", "Si 4.92 3.24 10.92", "Si 10.35 8.67 10.92", "Si 4.15 6.73 9.73", "Si 9.58 1.29 9.73", "Si 6.86 9.44 9.73", "Si 1.43 4.01 9.73", "Si 4.00 1.43 9.72", "Si 9.43 6.86 9.72", "Si 6.73 4.16 9.72", "Si 1.29 9.59 9.72", "Si 5.43 10.87 8.48", "Si 10.87 5.43 8.48", "Si 2.72 8.16 8.48", "Si 8.15 2.72 8.48"]}, "second_code": {"method": "r²SCAN+rVV10 single points on the same structures, in our DFT code and in VASP (600 eV), in eV. Both use one k-point, so they compare the codes and aren't converged values.", "H(surface) + HF(g) → F(surface) + H₂(g)": {"our DFT code": -1.03, "VASP": -1.01}, "taking off SiF₂(g)": {"our DFT code": 5.72, "VASP": 5.76}}, "run_times": ["r²SCAN+rVV10 relaxation of the starting surface in our DFT code, with other functionals' single points (80 atoms): 309 s on 16 vCPUs (AMD EPYC).", "r²SCAN+rVV10 relaxations of a gas in our DFT code, with other functionals' single points, 6 runs (2 to 3 atoms): 29 to 1,851 s each on 8 vCPUs (AMD EPYC).", "relaxations with the treatment undone, on the learned potential PET-MAD-S (1.6): 96 s on 16 vCPUs (AMD EPYC).", "r²SCAN+rVV10 relaxations of the surfaces that products leave behind, in our DFT code, with other functionals' single points, 3 runs (77 to 78 atoms): 731 to 3,351 s each on 16 vCPUs (AMD EPYC, Intel Xeon).", "HSE06 single points in our DFT code, from r²SCAN+rVV10's states (80 atoms): 49 s on one H200.", "a look for atoms to remove, on the learned potential PET-MAD-S (1.6): 27 s on 16 vCPUs (AMD EPYC).", "basin hopping on the learned potentials PET-MAD-XS and PET-MAD-S (1.6), 2 runs (80 atoms): 716 to 916 s each on 16 vCPUs (AMD EPYC).", "r²SCAN+rVV10 relaxations of a coverage's candidates in our DFT code, with other functionals' single points (80 atoms): 818 s on 16 vCPUs (AMD EPYC).", "relaxations with a learned potential, and not DFT, 2 runs (80 atoms): 1 s each on one shared H100.", "HSE06 single points in our DFT code, from r²SCAN+rVV10's states, 2 runs (78 to 80 atoms): 31 to 64 s each on one H100.", "single point with r²SCAN+rVV10 in our DFT code, 3 runs (77 to 80 atoms): 48 to 99 s each on 16 vCPUs (AMD EPYC)."]}